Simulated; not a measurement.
{"formula": "KInHfTe3", "space_group": "P2_1/m", "property": "orbital make-up of the electronic states", "method": {"name": "r²SCAN+rVV10, with Löwdin's projections of the states", "program": "our DFT code", "known_error": "In our tests on 61 crystals, our DFT code and VASP agreed within 0.05 eV on a centre and 1 point on a share nine times in ten, but another choice of orbitals often changes a share by 10 to 60% of itself, and typically moves a centre by 0.1 eV, or by 0.3 for an early metal's d and 0.7 for a metal's p."}, "notes": ["Our DFT code projects the states on free atoms' orbitals, made orthogonal by Löwdin's method, and our own script averages over energy, so counts and shares are approximate.", "A shell's centre is the mean energy of the middle 80% of its filled states, over all its element's atoms, and its marks are the means around their 10% and 90% points. Its count includes its share of the bonds, so a formally empty shell has one too.", "Energies are from the valence-band top, and states are counted down to −17 eV. A shell may have gaps between its marks, so its centre is a mean and needn't be a level. Weight in a distant band can pull a mark far out, and the centre too.", "The shares of the highest filled and the lowest empty state are means over any states that are degenerate with them. Those within 0.3 eV can differ, since a flatter band nearby can outweigh that state.", "The rest of the states lies in shells that aren't named, such as most elements' outer s, or in no orbital, as between the atoms. Most metals' empty p shells aren't projected on, so their neighbours' counts and shares take in part of that weight.", "These states are calculated without spin–orbit coupling, which would split Hf 5d, In 5p and Te 5p."], "caution": "The crystal's structure or ground state is in some doubt; see the notes after the results.", "values": {"filled_shells": {"K 3p": {"electrons_per_atom": 6.0, "centre_eV": -14.95, "lower_mark_eV": -15.0, "upper_mark_eV": -14.9}, "In 5s": {"electrons_per_atom": 1.8, "centre_eV": -3.66, "lower_mark_eV": -6.2, "upper_mark_eV": -0.7}, "In 5p": {"electrons_per_atom": 1.3, "centre_eV": null, "lower_mark_eV": null, "upper_mark_eV": -1.2}, "Hf 5d": {"electrons_per_atom": 2.7, "centre_eV": null, "lower_mark_eV": null, "upper_mark_eV": -1.1}, "Te 5s": {"electrons_per_atom": 1.7, "centre_eV": -11.27, "lower_mark_eV": -11.9, "upper_mark_eV": -9.3}, "Te 5p": {"electrons_per_atom": 4.6, "centre_eV": -2.83, "lower_mark_eV": -4.8, "upper_mark_eV": -1.3}}, "shares_within_0.3_eV_of_the_valence_band_top_percent": {"Te 5p": 53, "In 5s": 20, "Hf 5d": 18, "In 5p": 5, "Te 5s": 1, "the rest": 4}, "shares_within_0.3_eV_of_the_conduction_band_bottom_percent": {"Hf 5d": 71, "Te 5p": 15, "In 5s": 3, "Te 5s": 2, "In 5p": 1, "the rest": 9}, "shares_of_the_highest_filled_state_percent": {"Te 5p": 52, "In 5s": 19, "Hf 5d": 19, "In 5p": 6, "Te 5s": 1, "the rest": 3}, "shares_of_the_lowest_empty_state_percent": {"Hf 5d": 76, "Te 5p": 10, "Te 5s": 2, "In 5s": 1, "the rest": 11}}, "structure": {"cell": {"a": 8.803, "b": 4.184, "c": 10.961, "beta": 96.92}, "sites": [["K", "2e", 0.0908, 0.25, 0.176], ["In", "2e", 0.7502, 0.25, 0.4979], ["Hf", "2e", 0.4053, 0.25, 0.831], ["Te", "2e", 0.1318, 0.25, 0.6742], ["Te", "2e", 0.4646, 0.25, 0.3035], ["Te", "2e", 0.6984, 0.25, 0.0071]], "relaxed_in": "r²SCAN+rVV10", "starting_structure": "a calculated one, made by putting other elements into a structure from the Materials Project or the Crystallography Open Database and relaxing it with the learned potential PET-OMat"}, "ground_state": {"method": "r²SCAN+rVV10", "program": "our DFT code", "energy_above_hull_meV_per_atom": 33, "magnetic_order": "none"}, "notes_on_the_results": {"notes": ["Part of In 5p lies far down, among the s bands, which pull its lower mark down to −11.3 eV, and can pull its centre too, which comes out at −4.10 eV, so neither is given as a value.", "Part of Hf 5d lies far down, among the s bands, which pull its lower mark down to −8.8 eV, and can pull its centre too, which comes out at −3.21 eV, so neither is given as a value.", "The highest energy at which K 3p holds most of the states is −14.89 eV, and the next band begins 0.10 eV above that.", "The remaining notes are on the crystal's structure and ground state.", "In r²SCAN+rVV10, a gap as narrow as this crystal's is often half the real one, or less."]}, "run_times": {"this_property": ["Our DFT code, r²SCAN+rVV10 single point with density of states (12 atoms, 84 k-points, 455-point k-mesh for the density of states): 82 s on 16 vCPUs (Intel Xeon)."]}}